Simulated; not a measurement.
{"formula": "FeP4O11", "space_group": "P-1", "property": "band gap and magnetic moments under pressure", "method": {"name": "r²SCAN+U (U = 2.5 eV on Fe), from cells of slightly less and more volume with the shape and atoms relaxed, at 0 K", "program": "dft", "known_error": "In our tests of r²SCAN on nine mostly stiff crystals without moments, the gap's dE/d ln V was on average 1.0 eV from the measured one and its dE/dP 7 meV per GPa, though a soft crystal's error per GPa can be many times that, and those tests say nothing of a magnet's slopes."}, "notes": ["The remaining notes are on the crystal's structure and ground state.", "In our tests on oxides, the gap in r²SCAN with a U missed measured ones by 0.5 eV on average, and was about as often too wide as too narrow.", "r²SCAN+U can choose the wrong magnetic order, or give one to a crystal that really has none."], "caution": "Some of these results are doubtful; see the notes after them.", "values": {"gap_slope_with_pressure_meV_per_GPa": null, "gap_slope_with_log_volume_eV": null, "least_direct_gap_slope_with_log_volume_eV": null, "log_moment_slope_with_log_volume": 0.0, "hydrostatic_bulk_modulus_GPa": 30.6}, "structure": {"cell": {"a": 9.208, "b": 9.269, "c": 10.697, "alpha": 108.88, "beta": 107.73, "gamma": 91.01}, "sites": [["Fe", "2i", 0.2272, 0.2689, 0.0017], ["Fe", "2i", 0.2561, 0.7814, 0.5197], ["P", "2i", 0.09, 0.4466, 0.2527], ["P", "2i", 0.098, 0.2272, 0.4099], ["P", "2i", 0.0976, 0.904, 0.2595], ["P", "2i", 0.2369, 0.5759, 0.8855], ["P", "2i", 0.2641, 0.9126, 0.0569], ["P", "2i", 0.4148, 0.1122, 0.7866], ["P", "2i", 0.4313, 0.25, 0.5727], ["P", "2i", 0.4404, 0.5874, 0.7238], ["O", "2i", 0.0304, 0.7621, 0.5367], ["O", "2i", 0.0543, 0.1888, 0.8026], ["O", "2i", 0.0807, 0.3336, 0.1146], ["O", "2i", 0.0853, 0.0851, 0.2765], ["O", "2i", 0.0873, 0.5315, 0.7535], ["O", "2i", 0.1396, 0.3661, 0.3707], ["O", "2i", 0.1818, 0.8566, 0.1426], ["O", "2i", 0.1864, 0.5963, 0.3162], ["O", "2i", 0.1985, 0.0301, 0.0016], ["O", "2i", 0.2078, 0.9095, 0.3948], ["O", "2i", 0.2376, 0.512, 0.9936], ["O", "2i", 0.2497, 0.2282, 0.5309], ["O", "2i", 0.2642, 0.7587, 0.9358], ["O", "2i", 0.2933, 0.9855, 0.6917], ["O", "2i", 0.3149, 0.64, 0.6314], ["O", "2i", 0.3669, 0.5258, 0.8207], ["O", "2i", 0.3907, 0.2357, 0.9045], ["O", "2i", 0.412, 0.3155, 0.1913], ["O", "2i", 0.4358, 0.9638, 0.1511], ["O", "2i", 0.4789, 0.4272, 0.6311], ["O", "2i", 0.4846, 0.1964, 0.7014], ["O", "2i", 0.4941, 0.1761, 0.461]], "relaxed_in": "r²SCAN+U (U = 2.5 eV on Fe)", "starting_structure": "a measured one from the Crystallography Open Database"}, "ground_state": {"method": "r²SCAN+U", "program": "dft", "energy_above_hull_meV_per_atom": 0, "band_gap_eV": 3.33, "magnetic_order": "ferrimagnetic", "kind_of_order_is_decided_in_this_method": false}, "notes_on_the_results": {"notes": ["With 2% less and more volume (steps of 0.02 in ln V), and the shape and atoms relaxed, in the same magnetic order, the pressure changes by +0.64 and −0.58 GPa, which is a bulk modulus of 30.6 GPa. Each 1% of volume changes a by 0.32%, b by 0.31% and c by 0.43%, and the angles too.", "The r²SCAN+U gap changes by +8 meV when squeezed and by +4 meV when stretched. Those make no single slope. The squeezed side alone gives a dE/d ln V of −0.38 eV and the stretched side 0.19, and neither counts as a result.", "The least direct gap changes by +8 meV when squeezed and by +3 meV when stretched. Those make no single slope. The squeezed side alone gives a dE/d ln V of −0.40 eV and the stretched side 0.17, and neither counts as a result.", "The integral of the spin density's size, which is 0.25 μB per atom, changes by +0.01% when squeezed and by −0.01% when stretched, so d ln m/d ln V is 0.00.", "The remaining notes are on the crystal's structure and ground state.", "The magnetic order is undecided, since the lowest states are too close to rank with confidence. Its opposed Fe moments are equal, as in an antiferromagnet, and it counts as ferrimagnetic only because no symmetry relates their sites."]}, "run_times": {"this_property": ["r²SCAN+U relaxation in a fixed cell, 11 runs (64 atoms, 48 k-points, spin-polarised): from 5.6 min (5 steps) to 9.5 min (8 steps) on 16 vCPUs (AMD EPYC), summing to 80 min.", "r²SCAN+U single point with band energies, 3 runs (64 atoms, 48 k-points, spin-polarised): from 2.5 min (bands at 66 k-points) to 3.1 min (bands at 65 k-points) on 16 vCPUs (AMD EPYC), summing to 8.3 min.", "Together these used 24 vCPU-hours."]}}